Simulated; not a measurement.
{"formula": "CaCdSnCl6", "space_group": "P-31c", "property": "relaxed structure and formation energy", "method": {"name": "r²SCAN+rVV10", "program": "dft"}, "notes": ["A learned potential took the relaxation's first steps, and DFT finished it. No distortion of lower symmetry was looked for, except any that an order of spins or orbitals brings, so the crystal may be unstable against one.", "The values with spin–orbit coupling rest on a further run, with no atom moved. All the others leave it out.", "The hull is built from a list of measured and predicted phases of these elements, in the same method. Most of those were relaxed by a learned potential and then loosely by DFT, which in a few left the potential's cell as it was.", "Through its 6 Cl, Ca shares edges with 3 Cd, and corners with 6 Sn. Through its 6 Cl, Cd shares edges with 3 Ca, and corners with 6 Sn. Through its 6 Cl, Sn shares corners with 6 Ca and 6 Cd.", "The formation energy is relative to fcc Ca, hcp Cd, grey Sn and Cl₂ molecules.", "Our list of phases has no other structure of this formula, so none was compared.", "The gap of a halide in r²SCAN+rVV10 is typically 25 to 35% too narrow, by our tests."], "values": {"formation_energy_eV_per_atom": -1.781, "energy_above_hull_meV_per_atom": 38, "cohesive_energy_eV_per_atom": 3.43, "band_gap_eV": 3.32, "gap_is_direct": false, "least_direct_gap_eV": 3.43, "density_g_per_cm3": 3.28, "volume_Å3_per_atom": 27.23, "magnetic_order": "none", "formation_energy_with_spin_orbit_eV_per_atom": -1.776, "band_gap_with_spin_orbit_eV": 3.28, "least_direct_gap_with_spin_orbit_eV": 3.35, "dimensions_of_bonding": 3, "is_polar": false, "nearest_neighbours_Å": {"Cd–Cl": 2.63, "Ca–Cl": 2.72, "Sn–Cl": 2.84}, "neighbours": {"Ca": "6 Cl at 2.72 Å [CaCl₆ octahedron, angles 84 to 93°]", "Cd": "6 Cl at 2.63 Å [CdCl₆ octahedron]", "Sn": "6 Cl at 2.84 Å [SnCl₆ octahedron, angles 87 to 93°]", "Cl": "1 Cd at 2.63 Å, 1 Ca at 2.72 Å and 1 Sn at 2.84 Å"}, "shortest_distances_of_other_pairs_Å": {"Ca–Cd": 3.93}, "lowest_mixture_of_other_formulas": [{"formula": "CdCl2", "space_group": "R-3m", "share_of_atoms": 0.333, "formation_energy_eV_per_atom": -1.429, "structure_is_from": "the Materials Project"}, {"formula": "SnCl2", "space_group": "Pnma", "share_of_atoms": 0.333, "formation_energy_eV_per_atom": -1.218, "structure_is_from": "the Materials Project"}, {"formula": "CaCl2", "space_group": "Pbca", "share_of_atoms": 0.333, "formation_energy_eV_per_atom": -2.808, "structure_is_by_analogy": true}], "energy_above_that_mixture_meV_per_atom": 38}, "structure": {"cell": {"a": 6.815, "c": 12.186}, "sites": [["Ca", "2c", "1/3", "2/3", 0.25], ["Cd", "2d", "2/3", "1/3", 0.25], ["Sn", "2b", 0, 0, 0], ["Cl", "12i", 0.0107, 0.3547, 0.6273]], "relaxed_in": "r²SCAN+rVV10", "before_relaxation": {"source": "a calculated one from the Alexandria database", "space_group": "P-31c", "cell": {"a": 6.908, "c": 12.457}, "sites": [["Ca", "2c", "1/3", "2/3", 0.25], ["Cd", "2d", "2/3", "1/3", 0.25], ["Sn", "2b", 0, 0, 0], ["Cl", "12i", 0.0096, 0.3516, 0.6292]]}}, "notes_on_the_results": {"notes": ["The CaCl₂ in the mixture lies 10 meV per atom below a measured form, which is in space group Pnnm (COD 1011280).", "No moments survive from a start with parallel spins.", "The band gap is indirect, from a point near k = (0.33, 0.33, 0.42) to M. The least direct gap lies at Γ. Here k is in the reciprocal axes of the conventional cell."], "on_the_method": {"known_error": "On compounds with a large volume per atom in our tests, it missed measured formation enthalpies by 0.06 eV per atom and volumes by 1.7% on average. Its competing phases and elements may have used any of our builds. Put on one zero, their energies agreed within 0.13 meV per atom in nine of ten, but about one magnetic run in fifty ended in another state."}}, "run_times": {"relaxation_and_ground_state": ["The learned potential PET-MAD, first guess at the structure, which DFT may not use (18 atoms): 11 s on 4 vCPUs (Intel Xeon).", "r²SCAN+rVV10 single point, 3 runs (18 atoms): from 20 s (18 k-points) to 32 s (32 k-points, spin-polarised) on 4 vCPUs (Intel Xeon), summing to 79 s.", "r²SCAN+rVV10 relaxation (18 atoms, 32 k-points, 7 steps): 13 s on 16 vCPUs (Intel Xeon).", "r²SCAN+rVV10 single point with band energies, 2 runs (18 atoms, 32 k-points): 10 s (bands at 16 k-points) and 21 s (bands at 25 k-points) on 16 vCPUs (Intel Xeon).", "r²SCAN+rVV10 single point with band energies (18 atoms, 32 k-points, bands at 6 k-points): 26 s on 4 vCPUs (Intel Xeon).", "r²SCAN+rVV10+SOC single point with band energies (18 atoms, 18 k-points, bands at 9 k-points): 22 s on 16 vCPUs (Intel Xeon).", "Together these used 25 vCPU-minutes."]}}